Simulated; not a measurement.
{"formula": "ZrSnSe3S", "space_group": "Pmn2_1", "property": "optical response and colour of a metal", "method": {"name": "r²SCAN+rVV10", "program": "dft", "known_error": "In our tests on 21 metals, its reflectance near 633 nm missed the measured one by 4 percentage points in the median, but by 19 to 28 in copper, TiN and AuAl₂, and in an earlier test by 38 in VN."}, "notes": ["The spectrum is that of independent particles, without local fields or spin–orbit coupling. The free electrons' damping isn't calculated, but taken as 0.1 eV. The transitions between bands are smeared by 0.1 eV, and their lifetimes, which would smooth peaks and dips, are left out.", "A reflectance is a flat surface's at normal incidence, and the colour is that of its mirror reflection in daylight. They and ε are means over polarisations. The film is free-standing and has that mean ε, and the sunlight is AM1.5G. The sphere is far smaller than the wavelength, and a value for a range is a mean over photon energy. The dip is the lowest clear local minimum from 390 to 750 nm, and its place is only rough.", "Local fields would change ε most for light polarised perpendicular to its layers."], "caution": "Some of these results are doubtful; see the notes after them.", "values": {"unscreened_plasma_energy_of_free_electrons_eV": null, "polarisation_of_plasmon_and_onset": "none, as they are those of the mean ε", "lowest_plasmon_eV": null, "interband_onset_eV": 0.6, "reflectance_percent": {"450 nm": 28, "550 nm": 31, "633 nm": 32, "650 nm": 33}, "permittivity_at_633_nm": {"ε1": 7.8, "ε2": 7.2}, "dip_in_reflectance": {"wavelength_nm": 480, "reflectance_percent": 26}, "interband_ε2": {"0.5 eV": 0.5, "0.75 eV": 1.7, "1 eV": 3.5, "1.25 eV": 3.7, "1.5 eV": 6.7, "2 eV": 6.9, "3 eV": 6.3, "5 eV": 12}, "colour_CIELAB": {"L*": 62, "a*": 1, "b*": 4, "C*": 4}, "sunlight_absorbed_by_an_opaque_piece_percent": 69, "daylight_through_a_10_nm_film_percent": 51, "width_of_hyperbolic_range_eV": 0.0, "absorption_of_a_small_sphere_in_water_um2_per_um3": {"400 to 700 nm": 9.7, "700 to 1350 nm": 2.5}, "mean_interband_ε2_from_800_to_2500_nm": 3.2}, "structure": {"cell": {"a": 3.768, "b": 6.599, "c": 12.438}, "sites": [["Zr", "2a", 0, 0.0657, 0], ["Sn", "2a", 0, 0.4222, 0.4781], ["Se", "2a", 0, 0.0762, 0.3625], ["Se", "2a", 0, 0.3994, 0.8596], ["Se", "2a", 0, 0.7517, 0.617], ["S", "2a", 0, 0.7301, 0.1001]], "relaxed_in": "r²SCAN+rVV10", "starting_structure": "a calculated one from the Open Quantum Materials Database"}, "ground_state": {"method": "r²SCAN+rVV10", "program": "dft", "energy_above_hull_meV_per_atom": 96, "magnetic_order": "none"}, "notes_on_the_results": {"notes": ["In this method it is a semimetal, whose few free carriers depend on how the Fermi level is smeared. Their plasma energy comes out about 0.7 eV (1.0 along a, 0.8 along b and 0.3 along c), which is too rough to count as a value, and the plasmon gets none either.", "Up to 8 eV, the mean ε₂ of the transitions between bands has local peaks of 8.6 at 1.7 eV, 6.3 at 3.0 eV and 13 at 5.3 eV. It first reaches 1 at 0.60 eV.", "At 633 nm, depending on the polarisation, it reflects 34% along a, 36% along b and 26% along c, a contrast of 10 points.", "Between 0.5 and 5 eV, a small sphere of it in water absorbs with its most prominent peak at 3.68 eV, where its cross-section for each volume is 19 μm² per μm³ and ε is 4.2 + 5.8i for the polarisation that absorbs most. The sphere's plasmon needs ε₁ near −3.5 and a small ε₂.", "From 5.21 eV to 6.45 eV, ε₁ is negative for one polarisation and positive for another. But to count as hyperbolic it has to be larger in size than ε₂ in both, and no such range is 0.05 eV wide. Within that stretch it comes nearest at 6.00 eV, where ε is −1.3 + 7.8i along a, −3.1 + 11i along b and 3.9 + 12i along c.", "The remaining notes are on the crystal's structure and ground state.", "The ground state's bands, in r²SCAN+rVV10, touch or overlap only slightly, and that functional can close a real gap.", "Spin–orbit coupling takes the ground state's density of states at the Fermi level from 0.11 to 0.13 per eV per atom."]}, "run_times": {"this_property": ["r²SCAN+rVV10 single point with independent-particle optics (12 atoms, 210 k-points, 105-point k-mesh for the optics, 178 bands, k·p interpolation between the k-points): 32 s on 16 vCPUs (AMD EPYC)."]}}